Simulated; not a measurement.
{"formula": "Al2Ge2O7", "space_group": "P2_1/c", "property": "surface energy and band edges", "of": {"face": "(0 1 0)", "termination": "2 O, with Al at 0.23 Å beneath it as cut"}, "method": {"name": "r²SCAN on a slab, with HSE06 for the band edges that are marked so", "program": "dft", "known_error": "In our tests on ten faces, ionisation energies were on average 0.4 eV off in HSE06 and 0.8 in r²SCAN, and up to 1.1 and 1.7 too low (MgO), and seven faces' affinities 0.3 and 0.4 eV off on average, and up to 0.9 and 1.2; the surface energy is untested."}, "notes": ["The band edges are the crystal's own, and leave out the face's states in the gap.", "The cut breaks 15.4 Al–O (1.85 to 1.86 Å) bonds per nm², for the two new faces together.", "The slab is bare and stoichiometric. A learned potential (PET-OMat) chose its cut and starting positions, from which r²SCAN relaxed it, with its middle held. A reconstruction may have been missed.", "The remaining notes are on the crystal's structure and ground state.", "The gap in r²SCAN is typically 20 to 30% too narrow, by our tests."], "structure": {"cell": {"a": 4.972, "b": 9.604, "c": 5.405, "beta": 104.47}, "sites": [["Al", "4e", 0.335, 0.1912, 0.6622], ["Ge", "4e", 0.1613, 0.6017, 0.3199], ["O", "2a", 0, 0, 0], ["O", "4e", 0.1016, 0.2194, 0.3303], ["O", "4e", 0.3067, 0.0092, 0.6436], ["O", "4e", 0.4306, 0.7113, 0.4969]], "relaxed_in": "r²SCAN", "starting_structure": "a calculated one from the Alexandria database", "slab": {"atoms": 66, "thickness_A": 28.8, "surface_cell": {"a": 4.97, "b": 5.4, "gamma": 104.5}}}, "values": {"surface_energy_J_per_m2": 1.2, "ionisation_energy_eV": 8.27, "electron_affinity_eV": 3.99, "ionisation_energy_hse06_eV": 9.13, "electron_affinity_hse06_eV": 3.67, "gap_at_face_eV": 3.95, "filled_surface_states_above_valence_top_eV": 0.12, "empty_surface_states_below_conduction_bottom_eV": 0.22, "tensile_surface_stress_averaged_over_directions_N_per_m": 5.7, "outer_atoms_move_out_from_slab_middle_A": {"O": -0.03}}, "ground_state": {"method": "r²SCAN", "program": "dft", "energy_above_hull_meV_per_atom": 73, "magnetic_order": "none"}, "notes_on_the_results": {"notes": ["The remaining notes are on the crystal's structure and ground state.", "Another structure of this formula, a measured one (COD 1001676) in space group C2/c, lies 45 meV per atom below the crystal."]}, "run_times": {"this_property": ["The learned potential PET-OMat, first guess at the structure, which DFT may not use (22 atoms): 15 s on 4 vCPUs (AMD EPYC).", "The learned potential PET-OMat, screening and relaxations of candidate slabs, 4 runs: from 3.0 min (at most 128 atoms, 1 face) to 12 min (at most 128 atoms, 13 faces) on 16 vCPUs (AMD EPYC), summing to 28 min.", "r²SCAN relaxation in a fixed cell, 6 runs (cell with vacuum): from 22 s (44 atoms, 12 k-points, 6 steps) to 68 s (110 atoms, 6 k-points, 8 steps) on 16 vCPUs, summing to 4.3 min.", "r²SCAN single point, 9 runs: from 13 s (44 atoms, 45 k-points) to 63 s (132 atoms, 9 k-points, cell with vacuum) on 16 vCPUs (AMD EPYC), summing to 4.2 min.", "r²SCAN single point, 3 runs: from 11 s (22 atoms, 60 k-points) to 26 s (44 atoms, 9 k-points, cell with vacuum) on 4 vCPUs (AMD EPYC), summing to 48 s.", "r²SCAN single point with band energies, 3 runs (cell with vacuum): from 63 s (110 atoms, 12 k-points, bands at 18 k-points) to 2.1 min (132 atoms, 9 k-points, bands at 14 k-points) on 16 vCPUs (AMD EPYC), summing to 4.2 min.", "r²SCAN single point with band energies, 2 runs (22 atoms, bands at 1 k-point): 8 s (24 k-points) and 11 s (32 k-points) on 4 vCPUs (AMD EPYC).", "HSE06 single point with band energies (22 atoms, 24 k-points, bands at 1 k-point): 15 s on 16 vCPUs (AMD EPYC).", "HSE06 single point, 3 runs (cell with vacuum): from 51 s (44 atoms, 9 k-points) to 2.7 min (88 atoms, 4 k-points) on 16 vCPUs (AMD EPYC), summing to 5.4 min.", "Together these used 12 vCPU-hours.", "These runs were for 3 cuts of its faces together."]}}